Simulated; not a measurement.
{"material": "amorphous As₄₁Te₅₉", "nominal_atomic_percent": {"As": 41.0, "Te": 59.0}, "how_its_cells_were_made": "A learned potential (a NEP) cooled 6 melts of about 100 atoms (starting temperature 1200 K) at 0.7 K/ps, under 0.3 GPa, and another, PET-MAD, annealed them. VASP, in r²SCAN+rVV10 without spin, then relaxed each glass's atoms and volume at 0 K. The melts were cooled under a load, which was chosen to bring six trial glasses near their measured densities. So fast a quench leaves more disorder than a real glass has, and the composition may really crystallise or unmix.", "cell": "Number 5 of 6. One cell's values scatter about the glass's.", "atoms_in_the_cell": {"As": 40, "Te": 58}, "structure": {"method": "A learned potential's quench, last relaxed in r²SCAN+rVV10 by our DFT code.", "cubic_cell_side_angstrom": 14.756, "positions_angstrom": {"As": [[3.37, 12.75, 9.79], [12.12, 9.7, 3.4], [3.19, 11.39, 11.86], [3.82, 4.2, 5.02], [11.49, 4.77, 13.76], [13.05, 12.0, 3.27], [10.14, 9.88, 4.85], [6.45, 9.86, 5.01], [4.69, 4.02, 12.13], [1.36, 1.44, 14.58], [11.07, 4.65, 9.96], [3.41, 3.09, 2.86], [6.39, 5.81, 12.2], [13.43, 13.87, 12.99], [11.79, 0.64, 3.83], [5.75, 9.49, 8.57], [1.91, 11.23, 1.87], [13.67, 8.08, 4.43], [13.41, 6.34, 13.34], [13.25, 10.8, 8.01], [2.9, 5.64, 11.42], [10.5, 6.12, 0.82], [11.0, 7.03, 9.15], [5.04, 1.22, 2.64], [4.15, 4.97, 1.4], [3.6, 3.5, 14.28], [7.46, 1.79, 2.89], [0.34, 3.2, 11.3], [5.65, 12.83, 6.98], [10.78, 13.47, 1.07], [7.24, 10.93, 7.14], [9.91, 5.55, 12.01], [14.34, 2.93, 13.67], [14.62, 9.98, 1.03], [9.99, 3.93, 4.87], [6.56, 4.56, 1.47], [7.65, 5.54, 7.48], [7.89, 12.04, 13.11], [4.03, 2.23, 6.6], [7.54, 5.93, 14.39]], "Te": [[10.84, 8.63, 0.08], [10.69, 10.22, 7.37], [0.75, 9.29, 5.88], [12.53, 5.19, 2.31], [6.45, 0.13, 10.07], [0.79, 12.92, 9.19], [7.41, 3.41, 4.94], [10.51, 3.23, 2.39], [11.79, 12.04, 13.86], [0.47, 7.03, 7.67], [8.29, 14.31, 4.08], [4.07, 8.71, 0.16], [0.57, 11.31, 12.05], [6.79, 8.4, 1.04], [12.14, 13.21, 5.38], [0.86, 5.11, 14.37], [1.38, 5.15, 4.97], [2.63, 0.25, 5.59], [7.53, 14.75, 6.71], [9.56, 0.59, 14.5], [14.14, 3.27, 5.63], [11.12, 1.79, 6.08], [4.9, 11.94, 4.6], [9.13, 3.53, 8.47], [8.81, 11.67, 1.46], [6.45, 12.74, 0.45], [9.64, 10.24, 11.02], [3.4, 9.35, 2.85], [8.43, 7.47, 9.09], [6.44, 12.2, 10.83], [14.43, 14.29, 0.62], [9.94, 13.36, 8.38], [8.23, 3.65, 12.78], [4.35, 7.79, 11.77], [12.02, 12.04, 10.06], [13.43, 1.67, 10.0], [11.66, 8.62, 12.19], [0.56, 0.54, 7.59], [6.77, 6.57, 3.18], [2.28, 0.52, 12.32], [11.91, 6.67, 6.66], [3.61, 5.49, 8.8], [14.23, 8.86, 9.57], [11.69, 1.1, 12.52], [5.11, 8.03, 6.44], [9.79, 7.22, 4.95], [5.27, 1.46, 0.04], [3.58, 13.23, 13.69], [7.33, 9.5, 12.61], [3.39, 10.63, 8.26], [0.77, 11.92, 4.16], [2.26, 2.9, 8.48], [1.05, 9.04, 13.65], [13.98, 5.62, 10.9], [0.11, 7.62, 2.12], [6.11, 4.11, 9.04], [14.22, 1.64, 3.35], [9.21, 0.29, 10.55]]}}, "density": {"method": "The volume that VASP's r²SCAN+rVV10 gave after the learned potential's quench.", "known_error": "It was about 4% under the measured density in 32 chalcogenide glasses and films.", "g_per_cm3": 5.37}, "thermal_conductivity": {"method": "Calculated by the harmonic theory of Allen and Feldman, in r²SCAN+rVV10 without spin, by our plane-wave PAW DFT code. That relaxed the cell's atoms again at its volume, to 0.003 eV/Å, and found its force constants by perturbation theory, at 300 eV and Γ. They were interpolated to 4×4×4 wavevectors, with the long-ranged forces of the Born charges. A mode's diffusivity sums its couplings to the others by the heat flux, and we gave that sum's delta function a Gaussian's standard deviation of 0.3 meV, which is four spacings of the lower half of the modes. The modes have Bose–Einstein statistics, and the structure is frozen at every temperature. Anharmonicity, the long free paths of sound waves, any electrons' heat and a film's interfaces are left out.", "known_error": "It usually reads low, and it failed its check on changes. For about 35 chalcogenide glasses and films at room temperature, it gave a median of about 0.75 of the measured value, and 0.6 to 1.15 for eight in ten. Most bulk selenides read about 0.7, as did Ge₂Sb₂Te₅, the best-measured film, while one laboratory's films and two Te-rich glasses mostly read high. It followed the changes among bulk Ge–Ga–Se glasses, but among like tellurides it did worse than assuming none. Other temperatures are unchecked, and many such glasses soften or crystallise below 600 K.", "at_300_k_w_per_m_k": 0.131, "along_x_y_and_z_at_300_k_w_per_m_k": [0.137, 0.122, 0.133], "by_temperature_w_per_m_k": {"100 K": 0.123, "150 K": 0.128, "200 K": 0.129, "250 K": 0.13, "300 K": 0.131, "400 K": 0.131, "500 K": 0.131, "600 K": 0.131}}, "dielectric_response": {"method": "Perturbation theory in r²SCAN+rVV10 by our DFT code, on one shifted k-point, with the ions' part from the harmonic modes at Γ. One soft mode can dominate that part in a cell.", "known_error": "These weren't checked against measurements, and defect levels in a quenched cell's gap can inflate them. In 99 chalcogenide cells the electronic constant was a median 6% above that of a method in VASP, and the static one 9%. In this cell, the program warned that the k-points may be too few for this response.", "electronic_dielectric_constant": 16.2, "static_dielectric_constant": 26.7, "mean_born_charges_e": {"As": 0.86, "Te": -0.59}}, "run_times": ["r²SCAN+rVV10 relaxation, perturbation theory with a field and Allen–Feldman sums in our DFT code (98 atoms): 1,150 s on 16 vCPUs (AMD EPYC)."]}